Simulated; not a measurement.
{"formula": "C12H14N2O4S", "space_group": "Pc", "property": "band gap", "method": {"name": "HSE06, without phonons or spin–orbit coupling, but for the values that name the coupling", "program": "dft", "known_error": ""}, "notes": ["Coordinates of k are in the reciprocal axes of the conventional cell."], "structure": {"cell": {"a": 9.617, "b": 4.675, "c": 14.451, "beta": 107.47}, "sites": [["C", "2a", 0, -0.0248, 0], ["C", "2a", 0.054, 0.2532, 0.151], ["C", "2a", 0.2511, 0.3859, 0.6879], ["C", "2a", 0.3264, 0.1638, 0.8563], ["C", "2a", 0.3351, 0.1837, 0.7618], ["C", "2a", 0.4122, 0.0284, 0.4223], ["C", "2a", 0.4327, 0.0031, 0.7346], ["C", "2a", 0.5104, 0.2033, 0.3943], ["C", "2a", 0.5184, 0.1886, 0.2991], ["C", "2a", 0.597, 0.4133, 0.5508], ["C", "2a", 0.8697, 0.1099, 0.9257], ["C", "2a", 0.9153, 0.3267, 0.8641], ["H", "2a", 0.0743, 0.1172, 0.4642], ["H", "2a", 0.1145, 0.4959, 0.7706], ["H", "2a", 0.1605, 0.3029, 0.0536], ["H", "2a", 0.2535, 0.2991, 0.881], ["H", "2a", 0.4021, 0.0404, 0.4948], ["H", "2a", 0.4386, 0.0151, 0.6611], ["H", "2a", 0.4877, 0.4677, 0.5532], ["H", "2a", 0.5917, 0.3331, 0.2782], ["H", "2a", 0.6334, 0.2134, 0.59], ["H", "2a", 0.6736, 0.4174, 0.0836], ["H", "2a", 0.7963, 0.2138, 0.9605], ["H", "2a", 0.8043, 0.0536, 0.378], ["H", "2a", 0.8479, 0.4299, 0.2556], ["H", "2a", 0.9628, 0.1943, 0.5387], ["O", "2a", 0.0408, 0.4095, 0.8797], ["O", "2a", 0.2776, 0.4157, 0.6099], ["O", "2a", 0.6015, 0.3908, 0.453], ["O", "2a", 0.8064, 0.4238, 0.7912], ["N", "2a", 0.0824, 0.182, 0.0699], ["N", "2a", 0.141, 0.4598, 0.2088], ["S", "2a", 0.9195, 0.0963, 0.1863]], "relaxed_in": "r²SCAN+rVV10", "starting_structure": "a measured one from the Crystallography Open Database"}, "values": {"band_gap_eV": 3.78, "gap_type": "indirect", "valence_top_at": "zone-boundary point k = (0.5, 0.5, 0)", "conduction_bottom_at": "Γ", "least_direct_gap_eV": 3.95, "least_direct_gap_at": "zone-boundary point k = (0, 0.5, 0)", "band_gap_with_spin_orbit_eV": 3.78}, "ground_state": {"method": "r²SCAN+rVV10", "program": "dft", "energy_above_hull_meV_per_atom": 179, "band_gap_eV": 3.03, "magnetic_order": "none"}, "notes_on_the_results": {"notes": ["Spin–orbit coupling doesn't change the gap in r²SCAN on this structure, and so is taken not to change HSE06's.", "The remaining notes are on the crystal's structure and ground state.", "Its volume ends 7% smaller than in the measured structure from which it began. The calculation leaves out thermal and zero-point expansion."]}, "run_times": {"this_property": ["HSE06 single point with band energies (66 atoms, 12 k-points, bands at 6 k-points): 1.7 min on 16 vCPUs (Intel Xeon).", "r²SCAN single point, 2 runs (66 atoms): 11 s (18 k-points) and 48 s (60 k-points) on 16 vCPUs.", "r²SCAN single point with band energies, 2 runs (66 atoms, 18 k-points): 43 s (bands at 54 k-points) and 51 s (bands at 28 k-points) on 16 vCPUs (Intel Xeon).", "r²SCAN+SOC single point with band energies (66 atoms, 18 k-points, with a search for the band edges over many further k-points): 1.7 min on 16 vCPUs (AMD EPYC).", "Together these used 96 vCPU-minutes.", "Of these, the runs added for a study of the band edges with spin–orbit coupling (methods run: r²SCAN, r²SCAN+SOC) used 69 vCPU-minutes.", "A calculation may also rest on runs that weren't added for it."]}}